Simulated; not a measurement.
{"formula": "C7H12O6", "space_group": "P2_1", "property": "effective masses", "method": {"name": "r²SCAN+rVV10 without spin–orbit coupling or phonons, as the bare bands' conductivity masses, averaged over each edge's carriers at 300 K", "program": "The DFT code and BoltzTraP2 26.3.1"}, "notes": ["A carrier's mass is the harmonic mean over directions.", "The distance to the next band is the least at one k-point, among the states within 0.1 eV of the edge.", "A density-of-states mass gives the effective density of states at 300 K, and can lie under the conductivity mass where a band isn't parabolic.", "Values are capped at 50 mₑ. A heavier mass is only rough, and the interpolation's noise can make it far too light.", "Coordinates of k are in the reciprocal axes of the conventional cell.", "The remaining notes are on the crystal's structure and ground state.", "In a crystal of molecules, the gap in r²SCAN+rVV10 was typically 35 to 45% narrower than by G₀W₀ in our tests."], "structure": {"cell": {"a": 6.039, "b": 7.452, "c": 9.087, "beta": 98.45}, "sites": [["C", "2a", 0.1002, 0, 0.2246], ["C", "2a", 0.0994, 0.2322, 0.749], ["C", "2a", 0.1141, 0.7423, 0.3648], ["C", "2a", 0.1319, 0.1979, 0.2594], ["C", "2a", 0.1401, 0.4305, 0.7831], ["C", "2a", 0.2908, 0.1321, 0.6985], ["C", "2a", 0.3731, 0.2585, 0.2685], ["H", "2a", 0.0077, 0.2468, 0.0496], ["H", "2a", 0.0128, 0.0209, 0.8624], ["H", "2a", 0.0734, 0.2267, 0.3653], ["H", "2a", 0.1677, 0.9675, 0.1224], ["H", "2a", 0.2136, 0.4905, 0.6913], ["H", "2a", 0.2435, -0.0064, 0.6706], ["H", "2a", 0.3448, 0.196, 0.6017], ["H", "2a", 0.3753, 0.5638, 0.9063], ["H", "2a", 0.3807, 0.4011, 0.2971], ["H", "2a", 0.3872, 0.3082, 0.055], ["H", "2a", 0.4317, 0.1319, 0.789], ["H", "2a", 0.4796, 0.1859, 0.3564], ["O", "2a", 0.0097, 0.7958, 0.8523], ["O", "2a", 0.0293, 0.1523, 0.8774], ["O", "2a", 0.1877, 0.6309, 0.4553], ["O", "2a", 0.2247, 0.8956, 0.345], ["O", "2a", 0.2772, 0.4603, 0.9196], ["O", "2a", 0.4589, 0.2275, 0.1332]], "relaxed_in": "r²SCAN+rVV10", "starting_structure": "a measured one from the Crystallography Open Database"}, "values": {"electron_mass_mₑ": 8.3, "electron_masses_by_direction_mₑ": {"at 12° from c": 6.3, "along b": 8.5, "at 12° from the normal to the bc plane": 12}, "electron_density_of_states_mass_mₑ": 7.1, "effective_density_of_conduction_states_at_300_K_per_cm3": 4.8e+20, "conduction_bottom_at": "zone-boundary point k = (0.5, 0, 0)", "distance_to_the_next_conduction_band_eV": 0.0, "hole_mass_mₑ": 6.7, "hole_masses_by_direction_mₑ": {"along b": 3.8, "along [101]": 5.9, "at 23° from [10−1]": "over 50"}, "hole_density_of_states_mass_mₑ": 11, "effective_density_of_valence_states_at_300_K_per_cm3": 9.3e+20, "valence_top_at": "zone-boundary point k = (0.5, 0.5, −0.5)", "distance_to_the_next_valence_band_eV": 0.0}, "ground_state": {"method": "r²SCAN+rVV10", "program": "dft", "energy_above_hull_meV_per_atom": 201, "magnetic_order": "none"}, "notes_on_the_results": {"notes": ["Holes, whose edge lies at the zone-boundary point k = (0.5, 0.5, −0.5): 3.76 mₑ along b, 5.90 along [101] and 69 at 23° from [10−1], with a harmonic mean of 6.66. Their density-of-states mass, with all bands and valleys, is 11.1 mₑ. Two bands meet at the edge, to within 5 meV.", "The remaining notes are on the crystal's structure and ground state.", "Its volume ends 5% smaller than in the measured structure from which it began. The calculation leaves out thermal and zero-point expansion."], "on_the_method": {"known_error": "We have no test on crystals of molecules or on bands as narrow as its electrons' and holes', whose masses depend strongly on the functional, and whose real carriers often hop as small polarons."}}, "run_times": {"this_property": ["r²SCAN+rVV10 single point with band energies, 5 runs (50 atoms, 24 k-points): from 16 s (bands at 44 k-points) to 66 s (bands at 286 k-points) on 16 vCPUs, summing to 3.4 min.", "BoltzTraP2, band interpolation and Boltzmann transport (50 atoms, 6 bands, 343 irreducible k-points): 4 s on 4 vCPUs (AMD EPYC).", "Together these used 55 vCPU-minutes."]}}